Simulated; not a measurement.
{"formula": "Cr12Al17", "space_group": "I-43m", "property": "orbital make-up of the electronic states", "method": {"name": "r²SCAN, with Löwdin's projections of the states", "program": "our DFT code", "known_error": "In our tests on 61 crystals, our DFT code and VASP agreed within 0.05 eV on a centre and 1 point on a share nine times in ten, but another choice of orbitals often changes a share by 10 to 60% of itself, and typically moves a centre by 0.1 eV, or by 0.3 for an early metal's d and 0.7 for a metal's p."}, "notes": ["Our DFT code projects the states on free atoms' orbitals, made orthogonal by Löwdin's method, and our own script averages over energy, so counts and shares are approximate.", "A shell's centre is the mean energy of the middle 80% of its filled states, over all its element's atoms, and its marks are the means around their 10% and 90% points. Its count includes its share of the bonds, so a formally empty shell has one too.", "Energies are from the Fermi level, and states are counted down to −17 eV. A shell may have gaps between its marks, so its centre is a mean and needn't be a level. Weight in a distant band can pull a mark far out, and the centre too.", "Densities of states are of both spins, and are converged to about 5%, except beside narrow peaks and in dips. Those at the Fermi level are averaged over about 0.1 eV, so beside a steep edge they take in its tail.", "The rest of the states lies in shells that aren't named, such as most elements' outer s, or in no orbital, as between the atoms. Most metals' empty p shells aren't projected on, so their neighbours' counts and shares take in part of that weight.", "The remaining notes are on the crystal's structure and ground state.", "r²SCAN puts the magnetic metals Cr, Fe and Co too low in energy beside many of their compounds, so one that has been made can seem unstable, most of all where that element is among its competing phases.", "r²SCAN can give a metal moments that are too large, or that the real one lacks, and can choose the wrong order.", "r²SCAN's large moments on Cr made several metals' volumes over 5% too large in our tests."], "caution": "The crystal's structure or ground state is in some doubt; see the notes after the results.", "structure": {"cell": {"a": 9.51}, "sites": [["Cr", "24g", 0.0875, 0.0875, 0.276], ["Al", "2a", 0, 0, 0], ["Al", "8c", 0.3247, 0.3247, 0.3247], ["Al", "24g", 0.1398, 0.1398, 0.5435]], "relaxed_in": "r²SCAN", "starting_structure": "a calculated one from the Open Quantum Materials Database"}, "values": {"filled_shells": {"Cr 3d": {"electrons_per_atom": 5.1, "centre_eV": -2.08, "lower_mark_eV": -4.0, "upper_mark_eV": -0.7}, "Al 3p": {"electrons_per_atom": 2.2, "centre_eV": -3.73, "lower_mark_eV": -7.7, "upper_mark_eV": -0.7}}, "states_at_the_fermi_level_per_eV_per_atom": 0.49, "mean_states_per_eV_per_atom_in_ranges_from_the_fermi_level": {"−1.5 to 0 eV": 0.67, "−0.3 to 0 eV": 0.52, "0 to 0.3 eV": 0.48, "0 to 1.5 eV": 0.53}, "shares_at_the_fermi_level_percent": {"Cr 3d": 54, "Al 3p": 31, "the rest": 15}, "states_at_the_fermi_level_per_eV_per_atom_of_its_element": {"Cr 3d": 0.64, "Al 3p": 0.26}}, "ground_state": {"method": "r²SCAN", "program": "our DFT code", "energy_above_hull_meV_per_atom": 220, "magnetic_order": "antiferromagnetic"}, "notes_on_the_results": {"notes": ["Within 1.5 eV of the Fermi level the density of states, per eV and atom and averaged over about 0.1 eV, is highest (0.96) at the lower end of that range. Within 1.5 eV of the Fermi level it is lowest (0.39) at +0.40 eV.", "The remaining notes are on the crystal's structure and ground state.", "A non-collinear magnetic order, of which none was calculated, is likely to be lower.", "In its magnetic order, a distortion strains the crystal by up to 0.3% and shifts atoms by up to 0.09 Å, which is averaged out in the structure that is given."]}, "run_times": {"this_property": ["Our DFT code, r²SCAN single point with density of states (29 atoms, 6×6×6 k-mesh, 10×10×10 k-mesh for the density of states, spin-polarised): 20 min on 16 vCPUs (Intel Xeon)."]}}